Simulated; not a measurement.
{"formula": "Ni13ZnGe8", "space_group": "P3_121", "property": "electric field gradients and quadrupole couplings", "method": {"name": "r²SCAN", "program": "our DFT code", "known_error": "In our tests on 74 crystals, 83 quadrupole couplings of various elements lay typically 10% from the measured ones, and within 25% four times in five, though small ones can be far off."}, "notes": ["The gradients are for atoms at rest. Vzz is the tensor's principal value of largest size. A coupling is the size of eQVzz/h, for the isotope's tabulated quadrupole moment Q (Stone, IAEA, INDC(NDS)-0833, 2021). A site's number counts its element's sites in the structure's order."], "caution": "Some of these results are doubtful; see the notes after them.", "structure": {"cell": {"a": 7.802, "c": 15.063}, "sites": [["Ni", "3a", 0.007, 0, "1/3"], ["Ni", "3a", 0.4911, 0, "1/3"], ["Ni", "3b", 0.0043, 0, "5/6"], ["Ni", "6c", 0.005, 0.4999, 0.8335], ["Ni", "6c", 0.0032, 0.4994, 0.0005], ["Ni", "6c", 0.1603, 0.8261, 0.0843], ["Ni", "6c", 0.164, 0.339, 0.0896], ["Ni", "6c", 0.3224, 0.6659, 0.2476], ["Zn", "3b", 0.5031, 0, "5/6"], ["Ge", "6c", 0.1194, 0.3081, 0.5828], ["Ge", "6c", 0.1283, 0.8118, 0.921], ["Ge", "6c", 0.1664, 0.8312, 0.5889], ["Ge", "6c", 0.3089, 0.6836, 0.4126]], "relaxed_in": "r²SCAN", "starting_structure": "a calculated one from the Materials Project"}, "values": {"sites": {"Ni1": {"Vzz_1e21_V_per_m2": -3.03, "asymmetry": 0.64, "isotope": "61Ni", "quadrupole_coupling_size_MHz": 11.9, "highest_NQR_line_MHz": 6.32}, "Ni2": {"Vzz_1e21_V_per_m2": -2.56, "asymmetry": 0.65, "isotope": "61Ni", "quadrupole_coupling_size_MHz": 10.0, "highest_NQR_line_MHz": 5.35}, "Ni3": {"Vzz_1e21_V_per_m2": 2.35, "asymmetry": 0.91, "isotope": "61Ni", "quadrupole_coupling_size_MHz": 9.19, "highest_NQR_line_MHz": 5.19}, "Ni4": {"Vzz_1e21_V_per_m2": -2.51, "asymmetry": 0.73, "isotope": "61Ni", "quadrupole_coupling_size_MHz": 9.83, "highest_NQR_line_MHz": 5.34}, "Ni5": {"Vzz_1e21_V_per_m2": -1.05, "asymmetry": 0.7, "isotope": "61Ni", "quadrupole_coupling_size_MHz": 4.09, "highest_NQR_line_MHz": 2.21}, "Ni6": {"Vzz_1e21_V_per_m2": -1.59, "asymmetry": 0.2, "isotope": "61Ni", "quadrupole_coupling_size_MHz": 6.24, "highest_NQR_line_MHz": 3.14}, "Ni7": {"Vzz_1e21_V_per_m2": -1.77, "asymmetry": 0.71, "isotope": "61Ni", "quadrupole_coupling_size_MHz": 6.95, "highest_NQR_line_MHz": 3.75}, "Ni8": {"Vzz_1e21_V_per_m2": -1.52, "asymmetry": 0.22, "isotope": "61Ni", "quadrupole_coupling_size_MHz": 5.96, "highest_NQR_line_MHz": 3.01}, "Zn": {"Vzz_1e21_V_per_m2": -4.22, "asymmetry": 0.05, "Vzz_axis": "along c (towards a neighbouring Ni)", "isotope": "67Zn", "quadrupole_coupling_size_MHz": 12.4, "highest_NQR_line_MHz": 3.73}, "Ge1": {"Vzz_1e21_V_per_m2": -11.9, "asymmetry": 0.37, "isotope": "73Ge", "quadrupole_coupling_size_MHz": 56.4, "highest_NQR_line_MHz": 9.29}, "Ge2": {"Vzz_1e21_V_per_m2": -8.69, "asymmetry": 0.9, "isotope": "73Ge", "quadrupole_coupling_size_MHz": 41.2, "highest_NQR_line_MHz": 6.39}, "Ge3": {"Vzz_1e21_V_per_m2": 10.6, "asymmetry": 0.21, "isotope": "73Ge", "quadrupole_coupling_size_MHz": 50.1, "highest_NQR_line_MHz": 8.31}, "Ge4": {"Vzz_1e21_V_per_m2": -9.4, "asymmetry": 0.59, "isotope": "73Ge", "quadrupole_coupling_size_MHz": 44.5, "highest_NQR_line_MHz": 7.21}}}, "ground_state": {"method": "r²SCAN", "program": "our DFT code", "energy_above_hull_meV_per_atom": 11, "magnetic_order": "none"}, "notes_on_the_results": {"notes": ["Among the atoms of Zn, Vzz lies along 3 different directions.", "The gradient at Ni1, Ni2, Ni3, Ni4, Ni5, Ni6, Ni7 and Ni8 is less sure than the known error says. In our repeats of gradients over 0.3 × 10²¹ V/m² that passed our other checks, our DFT code's and VASP's sizes differed by over a quarter at 17 of 48 sites of Ni and 12 of 44 of Ir, against 4% of all others.", "At Ni1, Ni2, Ni3, Ni4, Ni5, Ni6, Ni7, Ni8, Ge1, Ge2, Ge3 and Ge4, a coarser mesh of k-points may change the gradient by up to a quarter, or by 0.04 × 10²¹ V/m² where it is small.", "Where the asymmetry is near 1, Vzz's sign and axis say little."]}, "run_times": {"this_property": ["Our DFT code, r²SCAN single point with electric field gradients, 2 runs (66 atoms): 4.5 min (81 k-points) and 13 min (196 k-points) on 16 vCPUs (Intel Xeon)."]}}